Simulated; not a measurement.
{"formula": "CaMg3(CO3)4", "space_group": "R32", "property": "point defect", "of": {"defect": "interstitial Ca"}, "method": {"name": "r²SCAN supercell at one k-point, searched from several starting structures in PBEsol, corrected for its size, and set against HSE06's band edges", "program": "VASP 6.6.1, with our DFT code for the band edges and the permittivity, and pydefect 0.10.1 for the correction", "known_error": "This sort of defect wasn't checked systematically, but donors' levels deeper than 0.1 eV were 0.4 eV from measured ones on average, and anion vacancies' 0.6 eV; formation energies were 0.5 eV off for Schottky and Frenkel pairs, nearly all in halides, and a like calculation of neutral oxygen vacancies was 0.8 eV off."}, "notes": ["Charges from +2 to −4 were calculated, in a supercell of 80 atoms whose images lie 9.5 Å apart. There, at one mean-value k-point, away from Γ, VASP relaxed 15 defect structures with PBEsol, and then, with r²SCAN, the best at each charge that the defect held. A relaxation stops, often at its first step in the second functional, once it is predicted to gain under 4 meV more in the first or 8 meV in the second, and that gain is counted. One that runs out of steps may have up to 50 meV left. The size correction (after Kumagai and Oba) uses a static permittivity of 7.8 to 8.5 by axis.", "The remaining notes are on the crystal's structure and ground state.", "The gap in r²SCAN is typically 20 to 30% too narrow, by our tests."], "caution": "Some of these results are doubtful; see the notes after them.", "values": {"host_band_gap_eV": 7.04, "stable_charges": [2, 1, 0], "further_charges_may_be_stable": true, "transition_levels": [{"charges": "+2/+1", "above_valence_band_eV": 4.0, "below_conduction_band_eV": 3.03}, {"charges": "+1/0", "above_valence_band_eV": 4.91, "below_conduction_band_eV": 2.13}], "formation_energy_with_fermi_level_at_valence_band_top_eV": {"+2": -0.71, "+1": 3.29, "0": 8.2}, "formation_energy_with_fermi_level_in_mid_gap_eV": 6.33, "growth_for_these_energies": {"favours_the_defect": "most", "chemical_potentials_from_elements_at_0_K_eV": {"Ca": -4.57}, "in_equilibrium_with": ["the phases into which the crystal would decompose, in its place", "elemental C", "solid MgCO₃ from the Materials Project", "solid CaMg(CO₃)₂ from the Materials Project", "solid MgO from the Materials Project"]}, "opposite_growth": {"chemical_potentials_from_elements_at_0_K_eV": {"Ca": -7.03}, "in_equilibrium_with": ["the phases into which the crystal would decompose, in its place", "O₂ gas at 1000 K and 1 bar", "solid MgCO₃ from the Materials Project", "solid CaMg(CO₃)₂ from the Materials Project", "solid CO₂ from the Materials Project"], "adds_to_formation_energy_eV": 2.47}, "unpaired_electrons": {"+2": 0, "+1": 1, "0": 0}, "capture_of_a_carrier": {"charge_before": 1, "captures": "hole", "zero_phonon_line_eV": 4.0, "relaxation_energy_eV": 2.17, "mean_phonon_energy_meV": 88, "huang_rhys_factor": 24.6, "classical_barrier_to_nonradiative_capture_eV": 0.39, "emission_peak_if_radiative_eV": 1.84, "emission_width_at_300_K_eV": 1.06}}, "structure": {"cell": {"a": 9.507, "c": 7.773}, "sites": [["Ca", "3a", 0, 0, 0], ["Mg", "9d", 0.5438, 0, 0], ["C", "3b", 0, 0, 0.5], ["C", "9e", 0.4553, 0, 0.5], ["O", "9e", 0.5909, 0, 0.5], ["O", "9e", 0.8649, 0, 0.5], ["O", "18f", 0.0106, 0.2088, 0.1826]], "relaxed_in": "r²SCAN", "starting_structure": "a measured one from the Crystallography Open Database"}, "ground_state": {"method": "r²SCAN", "program": "our DFT code", "energy_above_hull_meV_per_atom": 5, "magnetic_order": "none"}, "notes_on_the_results": {"notes": ["Aligned by the mean electrostatic potential, HSE06's valence-band top lies 0.93 eV below r²SCAN's, and its conduction-band bottom 0.46 eV above r²SCAN's, whose gap is 5.64 eV with the supercell's settings. Unless it is said below, a deep level stays put while those edges move, so its depth changes by that edge's shift.", "At a charge of +2, it has 6 O at 2.12 to 2.40 Å and 3 C at 2.40 to 2.55 Å. At a charge of +1, with one unpaired electron and 62% of the atoms' spin on one C, it has 8 O at 2.18 to 2.50 Å and 2 C at 2.29 to 2.57 Å. At a charge of 0, it has 7 O at 2.11 to 2.56 Å and 1 C at 2.33 Å, and one C atom has moved 0.7 Å away from it. At a charge of −1, with one unpaired electron and 60% of the atoms' spin on one C, it has 7 O at 2.10 to 2.50 Å and 1 C at 2.31 Å. At a charge of −2, it has 7 O at 2.12 to 2.58 Å and 1 C at 2.38 Å.", "These energies put the crystal 5 meV per atom above its competing phases of other formulas, which is within the functional's error, so it is taken as level with them, which narrows the chemical potentials' range or fixes them. From its element at 0 K, whatever else that would form, it costs 4.57 eV less.", "At a charge of +1 the defect can capture a hole from the valence-band top, which frees 4.00 eV. The atoms then move, by 4.3 amu^½ Å in mass-weighted distance, and give 2.17 eV to phonons, so the emission peaks at 1.84 eV. Of that relaxation, 0.34 eV is the correction for the cell's size, mostly for the ions' polarisation beyond it. The motion and its forces are only those within the cell. By the forces that set off that motion, the phonons' mean energy is 88 meV, and so the Huang–Rhys factor is 25. That makes the band 1.03 eV wide at half its height in the cold, and 1.06 eV at 300 K. The two states' parabolas cross 0.39 eV up, which is the classical barrier to capture without light. Any error in HSE06's gap passes into these energies. Stiff modes rule the phonons' mean energy, so the Huang–Rhys factor is a lower bound. The hole is taken from its band's edge, though by this method it first traps itself in this crystal, by 1.09 eV, which would lower the zero-phonon line by as much. In our tests in GaN, this method's emission peaks were 0.15 to 0.9 eV too low.", "At a charge of −1 or −2 or −3 or −4 the defect has more electrons than its kind usually holds. The extra electrons may be trapped on the host's atoms beside it, and no run shows whether they would be lower if trapped far away.", "At a charge of −1, but for the move of the conduction-band bottom to HSE06's, electrons are bound hardly more deeply than in the perfect crystal, if at all, and may lie on the host. So that charge isn't counted. Whether a charge more negative than 0 is stable isn't known, since that turns on an energy that this method can't give.", "These numbers aren't settled, and are only for information. With the Fermi level at the valence-band top, the formation energy came out at 13.93 eV at a charge of −1, 19.92 eV at −2, 26.18 eV at −3 and 32.47 eV at −4. Counted from the valence-band top, the runs put the level (0/−1) at 5.73 eV, the level (−1/−2) at 5.99 eV, the level (−2/−3) at 6.26 eV and the level (−3/−4) at 6.29 eV.", "O₂ is taken as no richer than at 1000 K and 1 bar, and all else is at 0 K. With the Fermi level less than 0.35 eV above the valence-band top its energy is below zero, so it would form until it had pushed the Fermi level back.", "The size correction reaches 1.5 eV, so the energy at a charge of +2 is less sure. Only its likeliest places were calculated, so a lower one may have been missed. Only the nearest neighbours are listed, so longer bonds may be left out. HSE06 often makes so wide a gap too narrow, by a few tenths of an eV or, in the widest, by over 2 eV, so levels may lie further from one edge or both than is given, and one just inside the true gap may be missed. The edges' error also passes into the formation energies of charged states, and of those with a shallow or localised carrier."]}, "run_times": {"this_property": ["Our DFT code, r²SCAN single point (20 atoms, 54 k-points): 12 s on 4 vCPUs (AMD EPYC).", "Our DFT code, HSE06 single point with band energies (20 atoms, 3×3×3 k-mesh, bands at 4 k-points): 36 s on 16 vCPUs (AMD EPYC).", "Our DFT code, r²SCAN single point with band energies (20 atoms, 100 k-points, bands at 4 k-points): 14 s on 4 vCPUs (AMD EPYC).", "Our DFT code, r²SCAN DFPT Γ-point phonons, permittivity and Born charges with their ground state (20 atoms, 54 k-points, further k-points of its own for the field's response): 31 s on 16 vCPUs (AMD EPYC).", "pydefect, finite-size charge corrections, 21 runs: 2 to 3 s each on 4 vCPUs, summing to 55 s.", "Its runs, timed or not, include those on the perfect crystal, and any on an element, but not those behind its hull of competing phases."]}}